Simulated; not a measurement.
{"formula": "CsTi2Br7", "space_group": "P2_1/m", "property": "magnetic ground state among collinear orders", "method": {"name": "r²SCAN+U+rVV10 (U = 1.4 eV on Ti)", "program": "dft", "known_error": "On oxides and halides with a U in our tests, it told rightly whether a magnet has a net moment or is an antiferromagnet in 158 of 184, missed measured ordered moments by 0.3 μB on average, and gave an order to 10 of 11 that really have none. Its competing phases and elements may have used any of our builds. Put on one zero, their energies agreed within 0.13 meV per atom in nine of ten, but about one magnetic run in fifty ended in another state."}, "notes": ["The moments are spins alone, and a site's is that within a sphere whose radius is about 0.4 of its atom's shortest bond.", "In our tests on five chlorides and bromides, the gap in r²SCAN with a U was up to 1.5 eV too narrow.", "A U can give moments to a compound with one d electron that really has none, as it does the metal SrVO₃, and VO₂, whose ions really pair."], "caution": "Some of these results are doubtful; see the notes after them.", "values": {"magnetic_order": "antiferromagnetic", "kind_of_order_is_decided_in_this_method": true, "net_moment_μB_per_formula_unit": 0.0, "site_moments_μB": {"Ti": [0.84, -0.84]}, "list_of_orders": [{"order": "the ground state's order (spins opposed in none of the Ti–Ti pairs at 3.41 Å, all at 3.76 Å, all at 6.20 Å and all at 6.44 Å)", "energy_meV_per_magnetic_atom": -2.6}, {"order": "spins opposed in none of the Ti–Ti pairs at 3.41 Å, all at 3.76 Å, none at 6.20 Å and all at 6.44 Å", "energy_meV_per_magnetic_atom": -2.6}, {"order": "spins opposed in none of the Ti–Ti pairs at 3.41 Å, all at 3.76 Å, none at 6.20 Å and none at 6.44 Å", "energy_meV_per_magnetic_atom": -2.5}, {"order": "spins opposed in none of the Ti–Ti pairs at 3.41 Å, all at 3.76 Å, all at 6.20 Å and none at 6.44 Å", "energy_meV_per_magnetic_atom": -2.5}, {"order": "spins opposed in all of the Ti–Ti pairs at 3.41 Å, all at 3.76 Å, none at 6.20 Å and none at 6.44 Å", "energy_meV_per_magnetic_atom": -1.7}, {"order": "parallel spins", "energy_meV_per_magnetic_atom": 0}]}, "structure": {"cell": {"a": 6.634, "b": 12.314, "c": 7.57, "beta": 91.11}, "sites": [["Cs", "2e", 0.0693, 0.25, 0.3668], ["Ti", "4f", 0.4049, 0.1112, 0.8572], ["Br", "2e", 0.1002, 0.25, 0.8683], ["Br", "2e", 0.5585, 0.25, 0.0966], ["Br", "2e", 0.563, 0.25, 0.6322], ["Br", "4f", 0.2476, 0.0017, 0.6257], ["Br", "4f", 0.2615, 0.5012, 0.1171]], "relaxed_in": "r²SCAN+U+rVV10 (U = 1.4 eV on Ti)", "starting_structure": "a guess, made by putting other elements into another crystal's structure, and relaxing or resizing it with learned potentials"}, "ground_state": {"method": "r²SCAN+U+rVV10", "program": "dft", "energy_above_hull_meV_per_atom": 0}, "notes_on_the_results": {"notes": ["By their coarse meshes of k-points, the list's energies can be several meV off.", "Spins are parallel out to 3.42 Å, and opposed in all of the Ti–Ti pairs at 3.70 Å. The spins form alternating (101) layers, 2.4 to 2.6 Å apart.", "This is the lowest state found from 18 collinear starts. The list's distances and energies, per Ti, are from rougher runs with fewer k-points, on the structure relaxed from parallel spins. With the two compared states relaxed and with the full k-points, this state lies 5.1 meV per Ti below parallel spins. The list leaves out further states, from −1.6 up.", "The electrons with a U may settle in several states, and this is the lowest that a search found in this cell. A run that starts from free atoms' orbitals, with high parallel spins, ends instead in another insulating state. That lies 13 meV per atom above the lowest state that a search of the orbitals finds, with both on a starting guess that a learned potential had relaxed and DFT hadn't."]}}